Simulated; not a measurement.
{"formula": "CuGaSe2", "space_group": "I-42d", "property": "relaxed structure and ground state", "method": {"name": "B3LYP", "program": "dft", "in_general": "The crystal is relaxed with density functional theory in a plane-wave PAW code, using B3LYP, a hybrid functional that was fitted to molecules, with a fifth of exact exchange, with spin. DFT starts from a learned potential's guess (PET-MAD or PET-OMat) where that lies near the starting structure, and from the starting structure too where the guess goes far. A few collinear magnetic orders are tried wherever a moment survives, and the relaxation keeps the starting symmetry unless such an order lowers it. All this is at 0 K, for perfectly ordered crystals, without zero-point energy, spin–orbit coupling, a Hubbard U or long-range dispersion forces. Here r²SCAN relaxes each crystal first and searches its magnetic orders. B3LYP then relaxes it again on a coarser k-mesh, and its energy is corrected to the usual mesh by the change that r²SCAN shows between the two. In HSE06, where we tested it, that leaves an error of about 2 meV per atom in an insulator, and up to 20 in a metal. Where both functionals give a crystal no moments and a gap of over 0.15 eV, and r²SCAN shows that the coarser mesh displaces its structure, that is corrected in the same way."}, "structure": {"cell": {"a": 5.746, "c": 11.294}, "sites": [["Cu", "4a", 0, 0, 0], ["Ga", "4b", 0, 0, 0.5], ["Se", "8d", 0.2531, 0.25, 0.125]], "relaxed_in": "B3LYP", "starting_structure": "a measured one from the Crystallography Open Database", "before_relaxation": {"space_group": "I-42d", "cell": {"a": 5.619, "c": 11.026}, "sites": [["Cu", "4a", 0, 0, 0], ["Ga", "4b", 0, 0, 0.5], ["Se", "8d", 0.2506, 0.25, 0.125]]}}, "values": {"volume_Å3_per_atom": 23.3, "density_g_per_cm3": 5.19, "formation_energy_eV_per_atom": -0.65, "band_gap_eV": 1.35, "least_direct_gap_eV": 1.35, "magnetic_order": "none"}, "measured": ["Measured at 293 K: a = 5.619 Å and c = 11.026 Å (Souilah et al., Journal of Solid State Chemistry, 2010; COD 1563485). The relaxed volume is 7.1% larger. In the measured cell, the relaxed fractional coordinates put every atom within 0.02 Å of its measured place."], "notes_on_the_results": {"notes": ["Relaxed CuGaSe₂: space group I-42d, 8 atoms in the primitive cell, 23.30 Å³ per atom, 5.19 g/cm³", "Neighbours: Cu has 4 Se at 2.48 Å [CuSe₄ tetrahedron]. Ga has 4 Se at 2.46 Å [GaSe₄ tetrahedron]. Se has 2 Ga at 2.46 Å and 2 Cu at 2.48 Å.", "Formation energy: −0.650 eV per atom, from fcc Cu (space group Fm-3m), α-Ga (space group Cmce) and trigonal Se (space group P3_121).", "Magnetism: no moments. No lower state with moments came from a search in r²SCAN, or from a start with high spins in B3LYP.", "r²SCAN had relaxed the crystal to 21.81 Å³ per atom.", "Band gap (B3LYP): 1.35 eV, direct, at Γ. On this structure r²SCAN's gap is 0.34 eV, and direct."]}, "run_times": {"this_calculation": ["r²SCAN single point, 7 runs (8 atoms): from 9 s (75 k-points) to 31 s (256 k-points) on 4 vCPUs (Intel Xeon), summing to 1.9 min.", "r²SCAN relaxation (8 atoms, 5×5×5 k-mesh, 4 steps): 29 s on 4 vCPUs (Intel Xeon).", "B3LYP single point, 5 runs (8 atoms, 75 k-points): from 60 s to 3.4 min (spin-polarised) on 16 vCPUs (Intel Xeon), summing to 11 min.", "PBEsol+U single point (8 atoms, 16 k-points, spin-polarised): 13 s on 4 vCPUs (Intel Xeon).", "B3LYP relaxation, 2 runs (8 atoms, 5 steps): 2.2 min (75 k-points) and 5.1 min (128 k-points) on 16 vCPUs.", "r²SCAN single point with band energies, 3 runs (8 atoms, 147 k-points): from 10 s (bands at 3 k-points) to 23 s (bands at 70 k-points) on 4 vCPUs (Intel Xeon), summing to 46 s.", "Together these used 5.0 vCPU-hours."]}}